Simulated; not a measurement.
{"formula": "MnAu3Zn2", "space_group": "P4/mmm", "property": "plasma frequency and Fermi velocity", "method": {"name": "r²SCAN", "program": "The DFT code and BoltzTraP2 26.3.1", "known_error": "In our tests on 28 metals, its plasma frequencies missed the measured ones by 13% in the median and were mostly too high, most of all in the magnets Fe and FeSn, at 1.7 and 2.6 times the measured."}, "notes": ["BoltzTraP2 interpolated the bands from 510 irreducible k-points. The sums over the Fermi surface are at 300 K, without spin–orbit coupling. The plasma frequency is Drude's, unscreened. All electrons are taken to have one mean free path λ, which isn't calculated. Correlations that make electrons heavier are left out.", "These are the figures of the magnetic order that is given, and can change much with that order.", "The remaining notes are on the crystal's structure and ground state.", "r²SCAN can give a metal moments that are too large, or that the real one lacks, and can choose the wrong order."], "structure": {"cell": {"a": 3.181, "c": 9.45}, "sites": [["Mn", "1a", 0, 0, 0], ["Au", "1d", 0.5, 0.5, 0.5], ["Au", "2h", 0.5, 0.5, 0.1733], ["Zn", "2g", 0, 0, 0.3347]], "relaxed_in": "r²SCAN", "starting_structure": "a calculated one from the Alexandria database"}, "values": {"plasma_frequency_eV": 7.59, "rms_fermi_velocity_1e5_m_per_s": 11.1, "resistivity_times_mean_free_path_1e-16_ohm_m2": 9.95, "lowest_plasma_frequency_eV": 6.88, "highest_plasma_frequency_eV": 7.92, "resistivity_times_mean_free_path_along_best_axis_1e-16_ohm_m2": 9.25, "resistivity_times_mean_free_path_along_worst_axis_1e-16_ohm_m2": 11.7, "spin_polarisation_of_current_percent": 24}, "ground_state": {"method": "r²SCAN", "program": "dft", "energy_above_hull_meV_per_atom": 10, "magnetic_order": "ferromagnetic"}, "notes_on_the_results": {"notes": ["The plasma frequency is 7.92 eV in the ab plane and 6.88 along c, with a root mean square of 7.59.", "The resistivity times λ is 9.25 × 10⁻¹⁶ Ω m² in the ab plane and 11.7 along c, with a harmonic mean of 9.95.", "The mean plasma frequency is 5.97 eV for the majority spin and 4.68 eV for the minority spin, which add in squares. In these sums the two spins have 0.12 and 0.16 states per eV and atom, with root-mean-square velocities of 13.3 and 9.09 × 10⁵ m/s. With one relaxation time, the current's spin polarisation is 24%, in favour of the majority spin."]}, "run_times": {"this_property": ["r²SCAN single point with band energies (6 atoms, 968 k-points, bands at 84 k-points, spin-polarised): 25 s on 4 vCPUs (AMD EPYC).", "r²SCAN single point with band energies, 4 runs (6 atoms, 968 k-points, spin-polarised): from 10 s (bands at 216 k-points) to 15 s (bands at 320 k-points) on 16 vCPUs (AMD EPYC), summing to 53 s.", "BoltzTraP2, band interpolation and Boltzmann transport, 3 runs (6 atoms, 10 bands): from 15 s (216 irreducible k-points) to 20 s (510 irreducible k-points) on 4 vCPUs (AMD EPYC), summing to 51 s.", "Together these used 19 vCPU-minutes."]}}